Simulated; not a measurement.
{"formula": "MgCdTe2", "space_group": "I-42d", "property": "point defect", "of": {"defect": "Te on Cd's site"}, "method": {"name": "HSE06 supercell at one k-point, with the atoms held where r²SCAN+rVV10 left them after a search in PBEsol, and corrected for its size", "program": "VASP 6.6.1, with our DFT code for the band gap and the permittivities, and pydefect 0.10.1 for the correction", "known_error": "This sort of defect wasn't checked systematically, but donors' levels deeper than 0.1 eV were 0.3 eV from measured ones on average, and anion vacancies' 0.5 eV."}, "notes": ["Charges from +4 to −2 were calculated, in a supercell of 48 atoms whose images lie 12.1 Å apart. There, at one mean-value k-point, away from Γ, VASP relaxed 24 defect structures with PBEsol, and then, with r²SCAN+rVV10, the best at each charge that the defect held. A relaxation stops, often at its first step in the second functional, once it is predicted to gain under 4 meV more in the first or 8 meV in the second, and that gain is counted. One that runs out of steps may have up to 50 meV left. The size correction (after Kumagai and Oba) uses a static permittivity of 8.6 to 8.7 by axis.", "The remaining notes are on the crystal's structure and ground state.", "The gap in r²SCAN+rVV10 is typically 20 to 30% too narrow, by our tests.", "With spin–orbit coupling a gap in r²SCAN+rVV10 is usually too narrow, so it needn't be nearer the real one than the gap without."], "caution": "Some of these results are doubtful; see the notes after them.", "values": {"host_band_gap_eV": 2.45, "stable_charges": [2, 1, 0, -2], "further_charges_may_be_stable": true, "transition_levels": [{"charges": "+2/+1", "above_valence_band_eV": 0.32, "below_conduction_band_eV": 2.13}, {"charges": "+1/0", "above_valence_band_eV": 0.66, "below_conduction_band_eV": 1.79}, {"charges": "0/-2", "above_valence_band_eV": 1.74, "below_conduction_band_eV": 0.71}]}, "structure": {"cell": {"a": 6.471, "c": 12.977}, "sites": [["Mg", "4a", 0, 0, 0], ["Cd", "4b", 0, 0, 0.5], ["Te", "8d", 0.2441, 0.25, 0.125]], "relaxed_in": "r²SCAN+rVV10", "starting_structure": "a calculated one from the Materials Project"}, "ground_state": {"method": "r²SCAN+rVV10", "program": "our DFT code", "energy_above_hull_meV_per_atom": 3, "magnetic_order": "none"}, "notes_on_the_results": {"notes": ["VASP then ran HSE06 on five of the defect's structures and on the perfect cell, with the atoms held. Those are the states that were stable in r²SCAN or might become so, and the hybrid hasn't tested any other charge. The valence-band top is the perfect cell's highest level, moved by r²SCAN's step from its k-point to the true top, and the gap of 2.5 eV is HSE06's by our DFT code. These values leave out spin–orbit coupling, which narrows the ground state's gap by 0.26 eV.", "As the Fermi level rises through the gap, the defect's charge goes from +2 to +1, then 0, then −2. (+2/+1) lies 0.32 eV above the valence-band top and 2.13 eV below the conduction-band bottom. (+1/0) lies 0.66 eV above the valence-band top and 1.79 eV below the conduction-band bottom. (0/−2) lies 1.74 eV above the valence-band top and 0.71 eV below the conduction-band bottom. It takes more than one electron at once, but there the charge −1 lies 0.10 eV higher, so near that a negative U isn't shown.", "Counting from the valence-band top, the study from r²SCAN+rVV10's energies, in the same gap, has (+2/+1) at 0.28 eV; (+1/0) at 0.69 eV; (0/−2) at 1.67 eV.", "At a charge of +2, it has 4 Te at 2.94 to 2.98 Å, where Cd had 4 Te at 2.83 Å. At a charge of +1, with one unpaired electron and 88% of the atoms' spin on two Te, it has 4 Te at 2.93 to 3.38 Å, where Cd had 4 Te at 2.83 Å, and lies 0.6 Å off the site. At a charge of 0, it has 3 Te at 2.95 Å, where Cd had 4 Te at 2.83 Å (of which 1 Te is now 3.75 Å away), and lies 1.1 Å off the site. At a charge of −2, it has 2 Te at 2.84 to 3.20 Å and 2 Mg at 2.90 Å, where Cd had 4 Te at 2.83 Å (of which 2 Te are now 3.89 to 3.92 Å away), and lies 1.8 Å off the site, and one Te atom has moved 1.3 Å away from the defect's site.", "Places off the site weren't searched at a charge of +4, and so small an ion may lie lower at one. Only the nearest neighbours are listed, so longer bonds may be left out.", "HSE06 often makes so wide a gap too narrow, by a few tenths of an eV or, in the widest, by over 2 eV, so levels may lie further from one edge or both than is given, and one just inside the true gap may be missed."]}, "run_times": {"this_property": ["Our DFT code, r²SCAN single point, 2 runs (8 atoms): 8 s (32 k-points) and 11 s (147 k-points) on 4 vCPUs (AMD EPYC).", "Our DFT code, r²SCAN single point with band energies, 3 runs (8 atoms): from 6 s (32 k-points, bands at 3 k-points) to 11 s (32 k-points, bands at 39 k-points) on 4 vCPUs (AMD EPYC), summing to 27 s.", "Our DFT code, HSE06 single point (8 atoms, 32 k-points): 25 s on 16 vCPUs (AMD EPYC).", "Our DFT code, r²SCAN DFPT Γ-point phonons, permittivity and Born charges with their ground state (8 atoms, 75 k-points, further k-points of its own for the field's response): 50 s on 16 vCPUs (AMD EPYC).", "pydefect, finite-size charge corrections, 27 runs: 2 to 3 s each on 4 vCPUs, summing to 55 s.", "Its runs, timed or not, include those on the perfect crystal, and the semilocal search for the defect's structures."]}}